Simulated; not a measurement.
{"property": "how strain changes a hop's barrier", "host": "3C-SiC", "formula": "SiC", "defect": "Al on a site of Si paired with a vacancy of Si", "symbol": "Al_Si–v_Si", "method": "Plane-wave PAW DFT, in a supercell of 256 sites with one k-point away from Γ, Gaussian smearing of 0.01 eV and no symmetry, at 0 K and without vibrations, dispersion or spin–orbit coupling. The starts are the lowest form and the highest saddle of the lowest path for long-range travel that a search with elastic bands had found in r²SCAN, without strain and with an older build. That path keeps the vacancy within 4.4 Å of the guest. r²SCAN relaxed the atoms to 0.005 eV/Å without strain, and to 0.01 at each strain of the series. The saddle, to twice those forces, came from a minimum-mode search that tested its curvature and order once but not its ends, and was mostly followed by relaxations across that mode and our own Newton steps along it. HSE06 and PBEsol each moved the atoms again, without strain. Each method has its own lattice and elastic constants, and its cutoff's middle is 450 eV in r²SCAN, 390 eV in HSE06 and 390 eV in PBEsol. Each relaxed cell was searched for lower electronic states. A strained one starts from the unstrained structure and magnetic order, so another form may come lower under strain. Dipoles come from the stress less the perfect supercell's, averaged over the defect's own symmetry. Charged formation energies have Kumagai and Oba's correction, with r²SCAN's static permittivity and its slope in the strain. Their dipoles take the band edge's own slope, in place of the program's estimated offset. A barrier is a plain difference of energies.", "known_error": "This kind missed its check against measurements. The main methods missed five measured migration volumes, all small, by 93% of their mean size on average. Only one was in a host with a gap, germanium, where r²SCAN has the right sign but over twice the size. No saddle's anisotropy was checked. A migration volume can depend on the supercell's size, mostly in oxides and Ge. In r²SCAN a larger supercell changed 13 of 77 migration volumes by over 10% and 0.5 Å³, with a median of 19% among those. Ten of them were among the 32 in oxides, and two among the five in Ge.", "definitions": "Strain and stress are positive in tension. The conventional cell's a lies along x and its b in the plane of x and y, and tensors are listed as xx, yy, zz, yz, xz and xy. The elastic dipole is minus the formation energy's slope in the strain, with the atoms' chemical potentials fixed. The relaxation volume is that energy's slope in the pressure, where 1 Å³ is 6.24 meV/GPa. It's the crystal's change of volume at a fixed number of sites. An atom's listed neighbours are only its nearest, and may leave out bonds that are over about a tenth longer. So these volumes and the series leave out the new site that a vacancy's atom may take elsewhere, which its formation volume and enthalpy would include. A charged defect's values depend on where its electrons go, and have the Fermi level tied to the valence band's top unless they name the conduction band. Where a strain splits either edge, dipoles and slopes take its mean. The barrier is the saddle's energy over the lowest form's, which needn't lie beside it, and leaves out the defect's formation. The migration dipole is the saddle's less the mean over the lowest form's orientations, and a positive migration volume means that pressure raises the barrier. Under biaxial strain the crystal is a film on the named plane with a free face, and under uniaxial stress a bar along the named direction with free sides, both by linear elasticity. Slopes are for the printed orientation under each equivalent plane or direction. The series takes at each sign the one that lowers the energy most, as if the defect could turn, and does so for the form and the saddle separately, so it gives the easiest copy of this hop, which needn't be enough for long-range travel. The barrier's slopes hold only while a strain splits the lowest form's orientations by less than kT.", "notes": ["By the search, a change of spin on the way could lower the barrier.", "This charge needn't be the stable one at a given Fermi level.", "In r²SCAN the search for lower electronic states lowered the saddle by 0.71 eV, and the values are for that lower state."], "host_crystal": {"space_group": "F-43m", "a_b_c_Å": {"r²SCAN": [4.357, 4.357, 4.357], "HSE06": [4.349, 4.349, 4.349], "PBEsol": [4.356, 4.356, 4.356]}, "volume_per_atom_Å3": {"r²SCAN": 10.34, "HSE06": 10.28, "PBEsol": 10.33}, "bulk_modulus_GPa": {"r²SCAN": 226, "HSE06": 232, "PBEsol": 221}, "elastic_constants_in_r²SCAN_GPa": {"C11": 413, "C12": 133, "C44": 260}, "band_gap_eV": {"r²SCAN": 1.72, "HSE06": 2.22, "PBEsol": 1.24}, "gap_under_pressure_meV_per_GPa": {"r²SCAN": -2.8, "HSE06": -2.6, "PBEsol": -4.0}}, "lowest_form": {"charge": -1, "net_spin_μB": 0, "structure_in_r²SCAN": {"point_group_within_0.04_Å": "m", "in_words": "One Al has 3 C at 1.95 to 1.96 Å, and lies on a site of Si, which in the perfect crystal has 4 neighbours at a mean 1.89 Å. One C has 3 C at 1.60 Å, and lies 0.68 Å from a site of Si, which in the perfect crystal has 4 neighbours at a mean 1.89 Å. A site of C, which in the perfect crystal has 4 neighbours at a mean 1.89 Å, is empty, with 2 Si at 1.86 Å, 1 Al at 1.87 Å and 1 C at 2.56 Å from its middle.", "nearest_atoms_Å": ["Al -1.22 -1.22 -0.20", "C 1.35 1.35 -0.64", "C 1.98 1.98 0.69", "C 1.98 0.03 -1.27", "C 0.03 1.98 -1.27", "Si 0.89 -1.21 1.97", "Si -1.21 0.89 1.97", "C -2.35 -2.35 0.92", "C -0.08 -2.32 -1.35", "C -2.32 -0.07 -1.35"]}, "Bader_charges_and_volumes_in_r²SCAN": "Al +2.24 e and 5.8 Å³; C -0.25 e and 9.2 Å³; the perfect host's C -2.89 e and 16.4 Å³; the perfect host's Si +2.89 e and 4.2 Å³", "elastic_dipole_eV": {"r²SCAN": [-9.1, -9.1, -6.0, -10.1, -10.1, 8.9], "HSE06": [-9.8, -9.8, -6.3, -10.2, -10.2, 9.3], "PBEsol": [-9.9, -9.9, -7.2, -9.8, -9.8, 8.6]}, "relaxation_volume_Å3": {"r²SCAN": -5.7, "HSE06": -5.9, "PBEsol": -6.5}, "relaxation_volume_with_the_Fermi_level_at_the_conduction_band_Å3": {"r²SCAN": -5.3, "HSE06": -5.5, "PBEsol": -5.9}}, "saddle": {"charge": -1, "net_spin_μB": 0, "structure_in_r²SCAN": {"point_group_within_0.04_Å": "1", "in_words": "One Al has 4 C at 1.96 to 2.01 Å, and lies on a site of Si, which in the perfect crystal has 4 neighbours at a mean 1.89 Å. One Si lies between the sites, with 1 C at 1.79 Å and 1 C at 2.04 Å. A site of Si, which in the perfect crystal has 4 neighbours at a mean 1.89 Å, is empty, with 4 C at 1.92 to 2.10 Å from its middle. A site of Si, which in the perfect crystal has 4 neighbours at a mean 1.89 Å, is empty, with 4 C at 1.87 to 2.10 Å from its middle. The largest moments, in μB, are 0.55 on C, 0.54 on C, -0.49 on C and -0.18 on C.", "nearest_atoms_Å": ["Al -2.38 -0.80 -0.13", "Si 0.74 0.28 0.36", "C 0.80 0.27 -1.43", "C -1.17 0.24 1.08", "C 0.73 -1.82 1.03", "C 2.91 0.35 1.04", "C 0.91 2.36 1.04", "C -1.30 -1.96 -1.29", "C -3.57 0.31 -1.26", "C -3.55 -1.94 1.03", "C 3.10 -2.03 -1.36", "C -1.47 2.54 -1.36"]}, "Bader_charges_and_volumes_in_r²SCAN": "Al +2.40 e and 4.1 Å³; Si +2.53 e and 5.8 Å³", "elastic_dipole_eV": {"r²SCAN": [0.4, 0.7, 22.6, -0.1, 1.0, 3.4], "HSE06": [0.5, 0.9, 23.2, 0.0, 1.1, 3.3], "PBEsol": [-2.4, -1.3, 21.2, -0.5, 1.2, 4.8]}, "relaxation_volume_Å3": {"r²SCAN": 5.6, "HSE06": 5.7, "PBEsol": 4.2}, "relaxation_volume_with_the_Fermi_level_at_the_conduction_band_Å3": {"r²SCAN": 6.1, "HSE06": 6.1, "PBEsol": 4.8}}, "hop": {"largest_moves_between_its_ends": "Si by (-2.1, 2.2, 0.0) Å", "barrier_eV": {"r²SCAN": 4.57, "HSE06": 5.35, "PBEsol": 5.62}, "migration_dipole_eV": {"r²SCAN": [8.5, 8.8, 30.7, -0.1, 1.0, 3.4], "HSE06": [9.0, 9.5, 31.8, 0.0, 1.1, 3.3], "PBEsol": [6.6, 7.7, 30.1, -0.5, 1.2, 4.8]}, "migration_volume_Å3": {"r²SCAN": 11.3, "HSE06": 11.6, "PBEsol": 10.7}, "slopes_of_the_barrier": {"meV_per_%_of_biaxial_strain": {"(0 0 1)": {"r²SCAN": 26, "HSE06": 29, "PBEsol": 70}, "(0 1 0)": {"r²SCAN": -335, "HSE06": -345, "PBEsol": -314}, "(1 0 0)": {"r²SCAN": -340, "HSE06": -352, "PBEsol": -331}}, "meV_per_%_of_strain_under_uniaxial_stress": {"[1 1 0]": {"r²SCAN": -18, "HSE06": -15, "PBEsol": -9}, "[1 -1 0]": {"r²SCAN": 46, "HSE06": 46, "PBEsol": 82}, "[1 0 -1]": {"r²SCAN": -168, "HSE06": -172, "PBEsol": -155}, "[0 1 1], [0 1 -1]": {"r²SCAN": -180, "HSE06": -186, "PBEsol": -176}, "[1 0 1]": {"r²SCAN": -187, "HSE06": -192, "PBEsol": -177}}}, "classical_rates_with_an_assumed_prefactor_of_1e13_per_s": {"at_400_°C": {"log10_of_hops_per_s": {"r²SCAN": -21.2, "HSE06": -27.0, "PBEsol": -29.0}, "factor_at_1_GPa_of_pressure": {"r²SCAN": 0.3, "HSE06": 0.29, "PBEsol": 0.32}, "range_of_the_methods_in_decades": 7.8}, "at_1000_°C": {"log10_of_hops_per_s": {"r²SCAN": -5.1, "HSE06": -8.2, "PBEsol": -9.2}, "factor_at_1_GPa_of_pressure": {"r²SCAN": 0.53, "HSE06": 0.52, "PBEsol": 0.54}, "range_of_the_methods_in_decades": 4.1}}}, "agreement_of_the_methods": "Each of the defect's volumes and slopes has 3 methods. Of the 13 that aren't close to zero, they agree on every sign, and their range is a median 10% of the largest size.", "series_in_r²SCAN": {"hydrostatic_pressure": {"volume_change_%": [-1.5, 0.0, 1.5], "pressure_GPa": [3.5, 0.0, -3.29], "lowest_form": {"mean_distance_from_Al_to_its_3_nearest_C_Å": [1.946, 1.954, 1.961]}, "saddle": {"mean_distance_from_Al_to_its_4_nearest_C_Å": [1.976, 1.987, 1.997], "mean_distance_from_an_empty_site_of_Si_to_its_neighbours_less_any_that_has_left_its_site_Å": [1.969, 1.989, 2.008]}, "barrier_eV": [4.813, 4.573, 4.334]}, "biaxial_strain_on_(0 0 1)_unless_another_is_named": {"strain_%": [-2.0, -1.0, 0.0, 1.0, 2.0], "stress_GPa": [-9.86, -4.76, 0.0, 4.44, 8.59], "volume_change_per_unit_strain": 1.35, "lowest_form": {"plane": ["(0 0 1)", "(0 0 1)", null, "(0 1 0)", "(0 1 0)"], "mean_distance_from_Al_to_its_3_nearest_C_Å": [1.935, 1.945, 1.954, 1.959, 1.965]}, "saddle": {"plane": ["(0 0 1)", "(0 0 1)", null, "(1 0 0)", "(1 0 0)"], "mean_distance_from_Al_to_its_4_nearest_C_Å": [1.968, 1.978, 1.987, 1.997, 2.008], "mean_distance_from_an_empty_site_of_Si_to_its_neighbours_less_any_that_has_left_its_site_Å": [1.951, 1.969, 1.989, 2.005, 2.023]}, "barrier_eV": [4.568, 4.575, 4.573, 4.237, 3.881]}, "uniaxial_stress_along_[1 1 0]_unless_another_is_named": {"strain_%": [-1.0, 0.0, 1.0], "stress_GPa": [-5.02, 0.0, 4.75], "volume_change_per_unit_strain": 0.72, "lowest_form": {"direction": ["[1 -1 0]", null, "[1 0 -1]"], "mean_distance_from_Al_to_its_3_nearest_C_Å": [1.945, 1.954, 1.96]}, "saddle": {"direction": ["[1 -1 0]", null, "[1 0 1]"], "mean_distance_from_Al_to_its_4_nearest_C_Å": [1.982, 1.987, 1.993], "mean_distance_from_an_empty_site_of_Si_to_its_neighbours_less_any_that_has_left_its_site_Å": [1.976, 1.989, 1.998]}, "barrier_eV": [4.626, 4.573, 4.484]}}, "run_times": ["r²SCAN relaxation and search for lower states of the perfect supercell, in the DFT code (256 atoms): 128 s on 8 vCPUs (AMD EPYC).", "r²SCAN relaxation and search for lower states, in the DFT code (255 atoms): 568 s on 8 vCPUs (Intel Xeon).", "r²SCAN relaxations and searches for lower states under strain of the perfect supercell, in the DFT code, 7 runs (256 atoms): 194 to 572 s each on 8 vCPUs (AMD EPYC).", "r²SCAN relaxations and searches for lower states under strain, in the DFT code (255 atoms): 2,185 s on 8 vCPUs (AMD EPYC 9755).", "r²SCAN saddle search and search for lower states, in the DFT code (255 atoms): 4,361 s on 8 vCPUs (AMD EPYC).", "r²SCAN saddle searches and searches for lower states under strain, in the DFT code (255 atoms): 5,410 s on 8 vCPUs (AMD EPYC).", "HSE06 relaxation and search for lower states of the perfect supercell, in the DFT code (256 atoms): 32 s on one H200.", "HSE06 relaxation and search for lower states, in the DFT code (255 atoms): 28 s on one H100.", "HSE06 saddle search and search for lower states, in the DFT code (255 atoms): 163 s on one H100.", "PBEsol relaxation and search for lower states of the perfect supercell, in the DFT code (256 atoms): 73 s on 8 vCPUs (AMD EPYC).", "PBEsol relaxation and search for lower states, in the DFT code (255 atoms): 99 s on 8 vCPUs (Intel Xeon).", "PBEsol saddle search and search for lower states, in the DFT code (255 atoms): 465 s on 8 vCPUs (AMD EPYC)."]}